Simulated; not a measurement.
{"formula": "Mn2InGaO6", "space_group": "R3", "property": "Bader charges", "method": {"name": "r²SCAN+U (U = 1.7 eV on Mn), with Bader's analysis of the density", "program": "our DFT code", "known_error": "In our tests on over 100 crystals, our DFT code's and VASP's mean charges of an element differed by 0.01 e in the median, and by about 0.3 e at most, in perchlorates, where our DFT code's match a calculation with all the electrons."}, "notes": ["Sites are numbered by element in the order of the structure's list, and are given only where an element's atoms differ by 0.05 e or more.", "A Bader charge is not an oxidation state: in a salt it's usually smaller, and in an alloy it also counts how the atoms share the space.", "Our own script averages the atoms' charges, and gives any maximum of the density on a bond between two like atoms of a non-metal or metalloid to those atoms.", "The remaining notes are on the crystal's structure and ground state.", "In our tests on oxides, the gap in r²SCAN with a U missed measured ones by 0.5 eV on average, and was about as often too wide as too narrow.", "r²SCAN+U can choose the wrong magnetic order, or give one to a crystal that really has none."], "structure": {"cell": {"a": 5.135, "c": 14.094}, "sites": [["Mn", "3a", 0, 0, 0], ["Mn", "3a", 0, 0, 0.4833], ["In", "3a", 0, 0, 0.2065], ["Ga", "3a", 0, 0, 0.6916], ["O", "9b", 0.0112, 0.628, 0.264], ["O", "9b", 0.0435, 0.3612, 0.7523]], "relaxed_in": "r²SCAN+U (U = 1.7 eV on Mn)", "starting_structure": "a calculated one from the Alexandria database"}, "values": {"mean_charges_e": {"Mn": 1.79, "In": 1.95, "Ga": 2.0, "O": -1.25}, "charges_of_unlike_sites_e": {"Mn1": 1.98, "Mn2": 1.6}, "mean_basin_volumes_Å3": {"Mn": 8.2, "In": 11.8, "Ga": 7.2, "O": 12.0}}, "ground_state": {"method": "r²SCAN+U", "program": "our DFT code", "energy_above_hull_meV_per_atom": 48, "magnetic_order": "ferromagnetic"}, "run_times": {"this_property": ["Our DFT code, r²SCAN+U single point with Bader charges (10 atoms, 8×8×8 k-mesh, spin-polarised): 26 s on 16 vCPUs (AMD EPYC)."]}}